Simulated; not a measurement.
{"formula": "Ag2MoO4", "space_group": "Cm", "property": "electric field gradients and quadrupole couplings", "method": {"name": "r²SCAN", "program": "dft", "known_error": "In our tests on 74 crystals, 83 quadrupole couplings of various elements lay typically 10% from the measured ones, and within 25% four times in five, though small ones can be far off."}, "notes": ["The gradients are for atoms at rest. Vzz is the tensor's principal value of largest size. A coupling is the size of eQVzz/h, for the isotope's tabulated quadrupole moment Q (Stone, IAEA, INDC(NDS)-0833, 2021). A site's number counts its element's sites in the structure's order.", "The remaining notes are on the crystal's structure and ground state.", "r²SCAN puts Cu's and Ag's filled d levels too high, so such a compound's gap is typically 0.8 to 1.5 eV too narrow, and can close."], "caution": "Some of these results are doubtful; see the notes after them.", "structure": {"cell": {"a": 5.612, "b": 9.309, "c": 3.966, "beta": 105.6}, "sites": [["Ag", "4b", 0, 0.1857, 0], ["Mo", "2a", 0.4608, 0, 0.4516], ["O", "2a", 0.1295, 0, 0.3884], ["O", "2a", 0.4673, 0, 0.0074], ["O", "4b", 0.1163, 0.3314, 0.5834]], "relaxed_in": "r²SCAN", "starting_structure": "a calculated one from the Alexandria database"}, "values": {"sites": {"Ag": {"Vzz_1e21_V_per_m2": -8.47, "asymmetry": 0.8}, "Mo": {"Vzz_1e21_V_per_m2": -3.96, "asymmetry": 0.53, "isotope": "95Mo", "quadrupole_coupling_size_MHz": 2.1, "highest_NQR_line_MHz": 0.601}, "O1": {"Vzz_1e21_V_per_m2": -1.44, "asymmetry": 0.76, "Vzz_axis": "at 57° to its shortest bond (to Mo)", "isotope": "17O", "quadrupole_coupling_size_MHz": 0.889, "highest_NQR_line_MHz": 0.245}, "O2": {"Vzz_1e21_V_per_m2": 1.6, "asymmetry": 0.27, "Vzz_axis": "along c (towards a neighbouring Mo)", "isotope": "17O", "quadrupole_coupling_size_MHz": 0.99, "highest_NQR_line_MHz": 0.293}, "O3": {"Vzz_1e21_V_per_m2": 2.69, "asymmetry": 0.53, "Vzz_axis": "at 24° to its shortest bond (to Mo)", "isotope": "17O", "quadrupole_coupling_size_MHz": 1.66, "highest_NQR_line_MHz": 0.475}}}, "ground_state": {"method": "r²SCAN", "program": "dft", "energy_above_hull_meV_per_atom": 52, "magnetic_order": "none"}, "notes_on_the_results": {"notes": ["By Löwdin's projections, O1's p orbital along the axis of Vzz holds 1.64 electrons, and the two across it 1.62 each on average; O2's p orbital along the axis of Vzz holds 1.58 electrons, and the two across it 1.64 each on average; O3's p orbital along the axis of Vzz holds 1.57 electrons, and the two across it 1.66 each on average. These counts move charge from anions to cations, so they compare only between sites with like neighbours, and to about 0.03 electron. In our tests an imbalance of under 0.2 electron followed the gradient poorly.", "Where the asymmetry is near 1, Vzz's sign and axis say little.", "The remaining notes are on the crystal's structure and ground state.", "The crystal lies 52 meV per atom above another structure of this formula, a measured one (COD 7222296) in space group Fd-3m."]}, "run_times": {"this_property": ["r²SCAN single point with electric field gradients (7 atoms, 384 k-points): 17 s on 4 vCPUs (AMD EPYC).", "r²SCAN single point (7 atoms, 384 k-points): 20 s on 4 vCPUs (AMD EPYC).", "Together these used 2.5 vCPU-minutes."]}}